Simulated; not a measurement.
{"material": "amorphous Ni₅₁Ta₄₉", "nominal_atomic_percent": {"Ni": 51.0, "Ta": 49.0}, "how_its_cells_were_made": "The learned potential PET-MAD-S 1.6 cooled 6 melts of about 100 atoms (starting temperature 2200 to 2400 K) at 17 to 19 K/ps, with its pressure corrected to DFT's, to 45% of their starting temperature, and then to 300 K in a few ps. VASP, in r²SCAN at one k-point, without spin, then relaxed each glass's atoms and volume at 0 K. So fast a quench leaves more disorder than a real glass has, and the composition may really crystallise or unmix.", "cell": "Number 4 of 6. One cell's values scatter about the glass's.", "atoms_in_the_cell": {"Ni": 52, "Ta": 50}, "structure": {"method": "A learned potential's quench, relaxed in r²SCAN by VASP.", "cubic_cell_side_angstrom": 11.343, "positions_angstrom": {"Ni": [[7.3, 3.25, 1.29], [2.94, 8.04, 4.44], [1.8, 3.85, 2.62], [0.74, 7.52, 0.74], [9.41, 9.37, 8.82], [8.43, 8.08, 6.96], [4.86, 6.56, 1.26], [0.01, 5.66, 2.51], [2.01, 5.93, 3.82], [8.57, 4.93, 11.23], [6.1, 7.93, 9.87], [7.67, 10.7, 7.87], [3.8, 4.87, 10.37], [10.08, 0.44, 1.0], [7.07, 4.33, 6.71], [7.97, 9.42, 10.72], [6.06, 2.69, 3.27], [1.11, 0.09, 6.35], [11.1, 7.86, 10.01], [2.93, 8.34, 1.83], [8.06, 4.63, 8.82], [4.24, 9.4, 9.35], [10.22, 1.14, 7.64], [4.8, 5.31, 6.41], [1.94, 8.32, 8.5], [1.6, 1.51, 3.98], [9.44, 3.24, 6.66], [0.17, 2.17, 5.86], [3.98, 10.53, 2.12], [10.36, 5.54, 9.42], [9.23, 1.39, 5.18], [9.38, 4.12, 2.13], [4.81, 7.6, 5.85], [3.72, 2.93, 3.59], [9.2, 5.97, 3.73], [9.4, 2.54, 0.29], [5.26, 11.12, 7.29], [0.03, 6.33, 5.14], [6.67, 6.43, 7.83], [8.6, 10.54, 4.15], [4.93, 1.94, 8.1], [7.72, 8.0, 2.96], [4.81, 10.06, 5.05], [10.65, 9.89, 11.0], [7.61, 0.15, 0.59], [5.61, 4.2, 8.6], [3.67, 7.39, 10.79], [7.01, 9.06, 5.14], [4.52, 0.8, 3.85], [2.01, 3.5, 0.1], [7.23, 7.39, 0.61], [3.6, 11.18, 11.2]], "Ta": [[3.95, 2.31, 10.34], [8.43, 1.39, 2.73], [2.45, 5.85, 1.22], [7.01, 2.65, 10.3], [0.81, 0.96, 10.77], [7.46, 1.88, 7.64], [0.66, 8.1, 3.1], [9.18, 5.71, 6.5], [9.92, 3.1, 9.33], [9.02, 0.39, 9.9], [2.03, 9.26, 10.76], [0.01, 2.27, 2.04], [10.99, 11.09, 3.9], [9.66, 6.97, 1.09], [5.19, 8.03, 3.23], [5.49, 9.29, 0.52], [3.28, 9.41, 6.81], [8.48, 7.16, 9.48], [1.14, 2.17, 8.25], [9.58, 8.21, 4.64], [3.19, 4.02, 7.89], [0.31, 10.38, 8.58], [2.13, 3.78, 5.24], [3.32, 1.08, 6.12], [5.52, 1.2, 1.18], [9.11, 9.7, 1.74], [0.72, 9.03, 5.73], [1.6, 5.93, 9.51], [2.29, 6.46, 6.47], [7.91, 3.65, 4.51], [5.94, 11.34, 9.77], [6.13, 8.87, 7.51], [0.95, 10.47, 1.59], [6.93, 6.46, 5.12], [10.72, 3.95, 4.36], [10.99, 7.5, 7.62], [2.48, 10.42, 4.0], [2.9, 0.13, 8.79], [2.76, 1.54, 1.63], [4.41, 5.44, 3.89], [6.73, 0.58, 5.32], [5.24, 2.99, 5.71], [0.25, 4.58, 7.33], [4.65, 3.86, 1.35], [11.16, 4.59, 0.27], [6.21, 5.54, 10.59], [7.04, 5.51, 2.3], [6.43, 10.53, 2.95], [4.24, 6.78, 8.5], [9.69, 10.38, 6.45]]}}, "density": {"method": "The volume that VASP's r²SCAN gave after the learned potential's quench.", "known_error": "Against 31 measured amorphous metals it was 3% high on average, and its root-mean-square error in a change was 9%.", "g_per_cm3": 13.8}, "resistivity": {"method": "Calculated by the Kubo–Greenwood formula, in r²SCAN without spin, by our plane-wave PAW DFT code, at 500 eV on a shifted 3×3×3 mesh. The formula's delta function is broadened to a half-width of 0.1 eV at 1/e of its height. The conductivity is averaged over the axes. The structure is VASP's relaxed one, with no thermal motion, so the temperature enters only by the Fermi function. Spin–orbit coupling, localisation beyond the cell, and a real sample's impurities, voids and surfaces are left out.", "known_error": "It narrowly missed our bar on 93 measured amorphous metals with under 40% of Mn, Fe and Co. It was about 10% low on average, and the root-mean-square error of the logarithm was 26% (32% among films), against 53% for one constant. By a split made afterwards, the 71 that are based on transition metals give 21% against 28%, with 83% of clearly different pairs in the right order, where our bar is 85%. All ten that measure over 300 µΩ cm came out at 0.4 to 0.7 of that. Only one of the 93 held nitrogen, and none was a boride or phosphide of an early transition metal.", "cautions": ["Some of these results are doubtful; see the notes after them."], "at_300_k_microohm_cm": 162.0, "at_other_broadenings_microohm_cm": {"0.05 eV": 176.0, "0.2 eV": 156.0, "0.4 eV": 151.0}, "notes_on_the_results": {"cautions": ["In this cell, the program found no broadening at which the conductivity is level at 300 K.", "Among the checked alloys that were calculated at 100 to 200 µΩ cm, one constant did as well as this method (22%), so a small difference from another such alloy may not be real."]}}, "density_of_states": {"method": "Our sums over the same levels, in r²SCAN without spin, by our plane-wave PAW DFT code, each broadened by exp(−x²/s²) with s = 0.15 eV, and counting both spins.", "known_error": "It wasn't checked against measurements. A measured Sommerfeld coefficient is larger than the bare one, by the electrons' coupling to vibrations and spins.", "at_the_fermi_level_per_ev_and_atom": 0.82}, "run_times": ["r²SCAN ground state and Kubo–Greenwood sums in our DFT code (102 atoms): 308 s on 16 vCPUs (AMD EPYC)."]}